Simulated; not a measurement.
{"formula": "K2ZnCoF6", "space_group": "Fm-3m", "property": "refractive index and optical absorption", "method": {"name": "r²SCAN+U by independent particles, moved to HSE06's gap, without excitons, local fields, phonons or spin–orbit coupling", "program": "dft", "known_error": "We have no test on magnets, and in our tests on 54 other crystals with direct gaps over 1.2 eV, it missed the refractive index measured below the gap by 3% on average."}, "notes": ["In a magnet one shift for all transitions is crude, and those within an ion's own shell, which colour many such crystals, are missing. Its magnetic order, with its orbitals, has less symmetry than the given structure, and so adds to any difference between polarisations. Domains, or warmth, would average that part out.", "The onsets share the error of HSE06's gap. In our tests on 44 magnetic insulators of 3d metals, HSE06 missed the measured gap, mostly an edge of absorption, by 0.7 eV on average, and was usually too wide.", "The remaining notes are on the crystal's structure and ground state.", "In our tests on five chlorides and bromides, the gap in r²SCAN with a U was up to 1.5 eV too narrow. We have tested no fluoride, whose gap may be several eV too narrow.", "r²SCAN+U can choose the wrong magnetic order, or give one to a crystal that really has none."], "values": {"refractive_index_at_long_wavelengths": 1.49, "electronic_permittivity": 2.23, "refractive_index_at_589_nm": 1.5, "abbe_number": 82, "onset_of_direct_absorption_at_1_per_μm_eV": 6.67, "onset_above_band_gap_eV": 1.54, "onset_of_direct_absorption_at_10_per_μm_eV": 7.41, "direct_absorption_at_589_nm_per_μm": 0, "efficiency_of_an_ideal_solar_cell_0.5_μm_thick_by_direct_absorption_percent": 0.0}, "structure": {"cell": {"a": 8.114}, "sites": [["K", "8c", 0.25, 0.25, 0.25], ["Zn", "4a", 0, 0, 0], ["Co", "4b", 0.5, 0.5, 0.5], ["F", "24e", 0.2491, 0, 0]], "relaxed_in": "r²SCAN+U (U = 2.3 eV on Co)", "starting_structure": "a calculated one from the Alexandria database"}, "ground_state": {"method": "r²SCAN+U", "program": "dft", "energy_above_hull_meV_per_atom": 2, "magnetic_order": "antiferromagnetic"}, "notes_on_the_results": {"notes": ["Every transition is moved up by 1.19 eV, which makes the least direct gap 5.17 eV, as in HSE06. The band gap in HSE06 is 5.14 eV, and without phonons nothing is absorbed between the two.", "The transition across r²SCAN+U's least direct gap is forbidden or nearly so: its Kane energy 2|p|²/m is under 0.01 eV. No transition at that point up to 3.0 eV higher has a mean Kane energy of 1 eV.", "Direct absorption that is under 1 per μm, but can still matter in a thick piece, begins at the least direct gap of 5.17 eV.", "Some polarisation reaches 1 per μm at 6.66 eV, and at 6.76 eV all of them do, a spread of 0.10 eV.", "Up to 12 eV, the mean ε₂, smoothed by 0.1 eV, has peaks of 0.30 at 7.3 eV, 1.3 at 8.2 eV, 1.2 at 9.0 eV and 1.5 at 11.0 eV."]}, "run_times": {"this_property": ["HSE06 single point with band energies (20 atoms, 24 k-points, bands at 4 k-points, spin-polarised): 71 s on 16 vCPUs (Intel Xeon).", "r²SCAN+U single point with independent-particle optics (20 atoms, 216 k-points, 158 bands, k·p interpolation between the k-points, spin-polarised): 2.5 min on 16 vCPUs (Intel Xeon).", "r²SCAN+U single point with independent-particle optics (20 atoms, 216 k-points, 1 k-point for the optics, 45 empty bands, spin-polarised): 96 s on 16 vCPUs (Intel Xeon).", "Together these used 84 vCPU-minutes."]}}